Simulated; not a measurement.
{"formula": "Bi2TeSe2", "space_group": "R-3m", "property": "point defect", "of": {"defect": "interstitial H"}, "method": {"name": "DD-RSH-CAM supercell at one k-point, with the atoms held where r²SCAN+rVV10 left them after a search in PBEsol, and corrected for its size", "program": "VASP 6.6.1, with our DFT code for the band gap and the permittivities, and pydefect 0.10.1 for the correction", "known_error": "Hydrogen's levels were 0.13 eV from measured ones on average in eight semiconductors."}, "notes": ["Charges from +1 to −1 were calculated, in a supercell of 50 atoms whose images lie 11.2 Å apart. There, at one mean-value k-point, away from Γ, VASP relaxed eleven defect structures with PBEsol, and then, with r²SCAN+rVV10, the best at each charge that the defect held. A relaxation stops, often at its first step in the second functional, once it is predicted to gain under 4 meV more in the first or 8 meV in the second, and that gain is counted. One that runs out of steps may have up to 50 meV left. The size correction (after Kumagai and Oba) uses a static permittivity of 16 to 104 by axis.", "Only its likeliest places were calculated, so a lower one may have been missed. Only the nearest neighbours are listed, so longer bonds may be left out.", "The remaining notes are on the crystal's structure and ground state.", "The ground state's two gaps alone don't show whether spin–orbit coupling has inverted the bands.", "Without spin–orbit coupling, the gap in r²SCAN+rVV10 of a compound of Pb, Bi or Po can be far wider than the real one, as it is in PbTe and Bi₂Te₃.", "With spin–orbit coupling a gap in r²SCAN+rVV10 is usually too narrow, unless the bands are inverted, so it needn't be nearer the real one than the gap without."], "caution": "Some of these results are doubtful; see the notes after them.", "values": {"host_band_gap_eV": 1.08, "stable_charges": [1, -1], "further_charges_may_be_stable": true, "transition_levels": [{"charges": "+1/-1", "above_valence_band_eV": 0.98, "below_conduction_band_eV": 0.1}]}, "structure": {"cell": {"a": 4.236, "c": 29.873}, "sites": [["Bi", "6c", 0, 0, 0.4043], ["Te", "3a", 0, 0, 0], ["Se", "6c", 0, 0, 0.2122]], "relaxed_in": "r²SCAN+rVV10", "starting_structure": "a calculated one from the Materials Project"}, "ground_state": {"method": "r²SCAN+rVV10", "program": "our DFT code", "energy_above_hull_meV_per_atom": 41, "magnetic_order": "none"}, "notes_on_the_results": {"notes": ["VASP then ran DD-RSH-CAM on three of the defect's structures and on the perfect cell, with the atoms held. Those are the states that were stable in r²SCAN or might become so, and the hybrid hasn't tested any other charge. The valence-band top is the perfect cell's highest level, moved by r²SCAN's step from its k-point to the true top, and the gap of 1.1 eV is DD-RSH-CAM's by our DFT code. These values leave out spin–orbit coupling, which narrows the ground state's gap by 0.92 eV. DD-RSH-CAM's share of exact exchange falls from 100% at short range to 5% at long range, which is the inverse of the crystal's electronic permittivity, and is half way between at 0.4 Å.", "As the Fermi level rises through the gap, the defect's charge goes from +1 to −1. (+1/−1) lies 0.98 eV above the valence-band top and 0.10 eV below the conduction-band bottom. It takes more than one electron at once, but there the charge 0 lies 0.10 eV higher by a hydrogen-like estimate, so near that a negative U isn't shown.", "Counting from the valence-band top, the study from r²SCAN+rVV10's energies, in HSE06's gap of 1.2 eV, has (+1/−1) at 0.95 eV. That puts (+1/−1) 0.24 eV below HSE06's conduction-band bottom.", "At a charge of +1, it has 1 Se at 1.55 Å. At a charge of −1, it has 1 Bi at 1.82 Å, and one Bi atom has moved 0.9 Å towards it.", "The level (+1/−1) lies so near the conduction-band bottom that the charge −1 may not be stable.", "The remaining notes are on the crystal's structure and ground state.", "Another structure of this formula, one from the Materials Project in space group R3m, lies 40 meV per atom below the crystal."]}, "run_times": {"this_property": ["Our DFT code, r²SCAN DFPT permittivity and Born charges with their ground state (5 atoms, 200 k-points, 1,350-point k-mesh for the density and further k-points of its own for the field's response): 5 s on one H100 GPU.", "Our DFT code, RPA@r²SCAN dielectric matrix at one q-point with its ground state (5 atoms, 4 k-points, 645 empty bands, 150 eV screening cutoff): 7 s on 16 vCPUs (AMD EPYC).", "Our DFT code, DD-RSH-CAM single point (5 atoms, 100 k-points): 24 s on 16 vCPUs (AMD EPYC).", "Our DFT code, DD-RSH-CAM's screened stand-in single point with band energies (5 atoms, 100 k-points, bands at 6 k-points): 64 s on 16 vCPUs (AMD EPYC).", "Our DFT code, r²SCAN single point, 2 runs (5 atoms): 6 s (81 k-points) and 6 s (338 k-points) on 4 vCPUs (Intel Xeon).", "Our DFT code, r²SCAN single point with band energies, 4 runs (5 atoms): from 5 s (121 k-points, bands at 4 k-points) to 8 s (81 k-points, bands at 59 k-points) on 4 vCPUs, summing to 26 s.", "Our DFT code, HSE06 single point with band energies (5 atoms, 100 k-points, bands at 7 k-points): 65 s on 16 vCPUs (AMD EPYC).", "Our DFT code, r²SCAN DFPT Γ-point phonons, permittivity and Born charges with their ground state (5 atoms, 200 k-points, 1,350-point k-mesh for the density and further k-points of its own for the field's response): 44 s on 16 vCPUs (AMD EPYC).", "pydefect, finite-size charge corrections, 13 runs: 2 to 3 s each on 4 vCPUs, summing to 35 s.", "Its runs, timed or not, include those on the perfect crystal, and the semilocal search for the defect's structures."]}}